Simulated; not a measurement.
{"formula": "BeO", "space_group": "P4_2/mnm", "property": "point defect", "of": {"defect": "interstitial O"}, "method": {"name": "r²SCAN supercell at one k-point, searched from several starting structures in PBEsol, corrected for its size, and set against HSE06's band edges", "program": "VASP 6.6.1, with our DFT code for the band edges and the permittivity, and pydefect 0.10.1 for the correction", "known_error": "This sort of defect wasn't checked systematically, but donors' levels deeper than 0.1 eV were 0.4 eV from measured ones on average, and anion vacancies' 0.6 eV; formation energies were 0.5 eV off for Schottky and Frenkel pairs, nearly all in halides, and a like calculation of neutral oxygen vacancies was 0.8 eV off."}, "notes": ["Charges from +4 to −2 were calculated, in a supercell of 128 atoms whose images lie 10.7 Å apart. There, at one mean-value k-point, away from Γ, VASP relaxed 25 defect structures with PBEsol, and then, with r²SCAN, the best at each charge that the defect held. A relaxation stops, often at its first step in the second functional, once it is predicted to gain under 4 meV more in the first or 8 meV in the second, and that gain is counted. One that runs out of steps may have up to 50 meV left. The size correction (after Kumagai and Oba) uses a static permittivity of 5.7 to 7.3 by axis.", "The remaining notes are on the crystal's structure and ground state.", "A real form can lie above another if it is made at high pressure or temperature. DFT can also misrank two forms, as r²SCAN puts rutile above anatase, and hcp Co above bcc.", "The gap in r²SCAN is typically 20 to 30% too narrow, by our tests."], "caution": "Some of these results are doubtful; see the notes after them.", "values": {"host_band_gap_eV": 9.14, "stable_charges": [1, 0, -1, -2], "transition_levels": [{"charges": "+1/0", "above_valence_band_eV": 1.09, "below_conduction_band_eV": 8.05}, {"charges": "0/-1", "above_valence_band_eV": 4.61, "below_conduction_band_eV": 4.53}, {"charges": "-1/-2", "above_valence_band_eV": 4.64, "below_conduction_band_eV": 4.5}], "formation_energy_with_fermi_level_at_valence_band_top_eV": {"+3": 3.84, "+2": 3.45, "+1": 3.22, "0": 4.31, "-1": 8.91, "-2": 13.55}, "formation_energy_with_fermi_level_in_mid_gap_eV": 4.31, "growth_for_these_energies": {"favours_the_defect": "most", "chemical_potentials_from_elements_at_0_K_eV": {"O": -1.1}, "in_equilibrium_with": ["O₂ gas at 1000 K and 1 bar"]}, "opposite_growth": {"chemical_potentials_from_elements_at_0_K_eV": {"O": -5.92}, "in_equilibrium_with": ["elemental Be"], "adds_to_formation_energy_eV": 4.82}, "unpaired_electrons": {"+1": 1, "0": 0, "-1": 1, "-2": 0}, "capture_of_a_carrier": {"charge_before": -1, "captures": "hole", "zero_phonon_line_eV": 4.61, "relaxation_energy_eV": 2.91, "mean_phonon_energy_meV": 63, "huang_rhys_factor": 46.3, "classical_barrier_to_nonradiative_capture_eV": 0.25, "emission_peak_if_radiative_eV": 1.7, "emission_width_at_300_K_eV": 1.1}}, "structure": {"cell": {"a": 4.604, "c": 2.683}, "sites": [["Be", "4f", 0.1733, 0.1733, 0], ["O", "4g", 0.1889, 0.8111, 0]], "relaxed_in": "r²SCAN", "starting_structure": "a calculated one from the Materials Project"}, "ground_state": {"method": "r²SCAN", "program": "our DFT code", "energy_above_hull_meV_per_atom": 15, "magnetic_order": "none"}, "notes_on_the_results": {"notes": ["Aligned by the mean electrostatic potential, HSE06's valence-band top lies 0.88 eV below r²SCAN's, and its conduction-band bottom 0.15 eV above r²SCAN's, whose gap is 8.10 eV with the supercell's settings. Unless it is said below, a deep level stays put while those edges move, so its depth changes by that edge's shift.", "At a charge of −2, it has 4 Be at 1.60 Å. At a charge of −1, with one unpaired electron and 88% of the atoms' spin on two O, it has 3 Be at 1.55 to 1.72 Å and 1 O at 1.88 Å, and one O atom has moved 1.0 Å away from it. At a charge of 0, it has 1 O at 1.43 Å and 2 Be at 1.58 Å, and one O atom has moved 0.7 Å away from it. At a charge of +1, with one unpaired electron and 72% of the atoms' spin on two O, it has 1 O at 1.34 Å.", "At a charge of +2 it or the atoms near it can rearrange, but the best such structure that was found misses being stable by 0.23 eV where it comes nearest: it has 2 O at 1.43 to 1.48 Å, and one Be atom has moved 1.0 Å away from it.", "From its element at 0 K, whatever else that would form, it costs 1.10 eV less.", "At a charge of −1 the defect can capture a hole from the valence-band top, which frees 4.61 eV. The atoms then move, by 3.6 amu^½ Å in mass-weighted distance, and give 2.91 eV to phonons, so the emission peaks at 1.70 eV. Of that relaxation, 0.38 eV is the correction for the cell's size, mostly for the ions' polarisation beyond it. The motion and its forces are only those within the cell. By the forces that set off that motion, the phonons' mean energy is 63 meV, and so the Huang–Rhys factor is 46. That makes the band 1.01 eV wide at half its height in the cold, and 1.10 eV at 300 K. The two states' parabolas cross 0.25 eV up, which is the classical barrier to capture without light. Any error in HSE06's gap passes into these energies. Stiff modes rule the phonons' mean energy, so the Huang–Rhys factor is a lower bound. The hole is taken from its band's edge, though by this method it first traps itself in this crystal, by 0.71 eV, which would lower the zero-phonon line by as much. In our tests in GaN, this method's emission peaks were 0.15 to 0.9 eV too low.", "With the Fermi level at the valence-band top, the formation energy is 8.10 eV at a charge of +4. By these runs that charge is never stable, and in a larger cell the defect may not keep it.", "O₂ is taken as no richer than at 1000 K and 1 bar, and all else is at 0 K. With the Fermi level less than 2.36 eV below the conduction-band bottom its energy is below zero, so it would form until it had pushed the Fermi level back.", "The size correction reaches 2.6 eV, so the energy at a charge of +3 is less sure. The charge −1 is stable by only 0.02 eV, which is within this method's error, so it may not be stable at all. Each charge's spin was chosen in PBEsol, at a k-point that splits degenerate levels, so a higher one may be the true one. Only the nearest neighbours are listed, so longer bonds may be left out. HSE06 often makes so wide a gap too narrow, by a few tenths of an eV or, in the widest, by over 2 eV, so levels may lie further from one edge or both than is given, and one just inside the true gap may be missed. The edges' error also passes into the formation energies of charged states, and of those with a shallow or localised carrier.", "The remaining notes are on the crystal's structure and ground state.", "The crystal lies 15 meV per atom above another structure of this formula, a measured one (COD 9008861) in space group P6_3mc."]}, "run_times": {"this_property": ["Our DFT code, r²SCAN single point (8 atoms, 160 k-points): 4 s on 4 vCPUs (AMD EPYC).", "Our DFT code, HSE06 single point with band energies (8 atoms, 108 k-points, bands at 1 k-point): 7 s on 16 vCPUs (AMD EPYC).", "Our DFT code, r²SCAN single point with band energies (8 atoms, 539 k-points, bands at 4 k-points): 5 s on 4 vCPUs (AMD EPYC).", "Our DFT code, r²SCAN DFPT Γ-point phonons, permittivity and Born charges with their ground state (8 atoms, 160 k-points, further k-points of its own for the field's response): 12 s on 4 vCPUs (AMD EPYC).", "pydefect, finite-size charge corrections, 27 runs: 1 to 3 s each on 4 vCPUs, summing to 60 s.", "Its runs, timed or not, include those on the perfect crystal, and any on an element, but not those behind its hull of competing phases."]}}